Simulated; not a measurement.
{"material": "Cmcm TiSi₂(010) on Fm-3m ErAs(100)", "family": "joints between two conductors", "design": {"substrate": "ErAs", "film": "TiSi2 Cmcm", "fit": 1}, "method": "One abrupt interface between two stoichiometric slabs in vacuum, at 0 K, with the film strained to the substrate. Indices are on the axes of each space group's standard setting. Each crystal was relaxed beforehand in r²SCAN+rVV10 in VASP. The learned potential PET-MAD ranked its faces and endings, and with D3 chose the arrangement, and but for magnetic metals and some other magnets set the film's thinning and inner displacements and each slab's far face, which DFT holds as they are. r²SCAN+rVV10 in our DFT code (PAW, 480 eV, dipole correction) relaxed up to 6 Å on each side of the interface, and the same atoms of each slab alone, for up to three pairs of endings. The values are those of the pair with the highest work of separation less the cost of its two cuts, which is the potential's less what the bare slabs gain in DFT.", "check_against_measurements": {"summary": "The works were compared with published values for 30 pairs. The 6 pairs of solid elements, whose values rest on estimated surface energies, were 0.27 J/m² off (root mean square), but the 24 of a metal on a carbide, nitride or boride, mostly measured as liquid drops and then raised by 28% (the median by which the solid metals' calculated surface energies exceed their liquids' measured surface tensions), were 1.3 J/m² too high on average, and their differences hardly beat predicting none (1.15 against 1.26 J/m²). The work functions of 41 faces, nearly all of elements, were 0.31 eV off, and 0.11 eV too low on average. Works between other compounds, and the distance, are unchecked. About a fifth of the library was added after this comparison: most of its magnets, ordered alloys and semimetals, every crystal of over 24 atoms, and those with Pr, Nd or a noble gas.", "properties": {"work of separation": {"bar": "missed, with an error in a change of 1.18 J/m², against a bar of 0.45 and 1.44 for predicting no change", "least_change_taken_as_resolved": "1.45 J/m²"}, "contact potential": {"bar": "missed, with an error in a change of 0.41 eV, against a bar of 0.30 and 0.82 for predicting no change", "least_change_taken_as_resolved": "0.45 eV"}}}, "known_limit": "Where our DFT code holds a lanthanide's 4f shell in the core, it uses pslibrary's PAW files with an added f projector. That projector was set by agreement with VASP, so a repeat in VASP isn't wholly independent.", "warnings": ["The 4f electrons of Er are held in the core, as for a trivalent atom, by pslibrary's PAW files with an added f projector that was set by agreement with VASP.", "Nothing tests how far the two crystals would react in time, or whether this interface could be grown. Other faces, endings or oxygen contents can give very different values."], "caution": "Some of these results are doubtful; see the notes after them.", "substrate": {"formula": "ErAs", "space_group": "Fm-3m", "lattice_lengths_A": [5.739, 5.739, 5.739], "face": "(100)", "cells_in_the_ending": 1, "outer_planes_before_relaxing": "ErAs, ErAs at 2.9 Å", "on_the_relaxed_bare_face": "each element's outermost atom lies at a depth of 0.0 Å for As and 0.2 Å for Er", "bare_work_function_eV": 4.08}, "film": {"formula": "TiSi2", "space_group": "Cmcm", "lattice_lengths_A": [3.522, 13.501, 3.563], "face": "(010)", "cells_in_the_ending": 1, "outer_planes_before_relaxing": "Ti, Si at 0.6 Å, Si at 2.2 Å, Ti at 2.8 Å", "on_the_relaxed_bare_face": "each element's outermost atom lies at a depth of 0.0 Å for Ti and 0.1 Å for Si", "note": "The lattice lengths are the unstrained crystal's, and the bare levels the strained film's.", "bare_work_function_eV": 3.69}, "fit": "5 cells of TiSi₂(010) on 4 of ErAs(100), with [10-2] along [011], in 65.9 Å² and 100 atoms; the film is strained by +3.0% and +1.8% in the plane and −1.1% along its normal", "values": {"work_of_separation_J_per_m2": 1.74, "shortest_distance_across_A": 2.56, "contact_potential_eV": -0.39}, "standard_errors": {}, "definitions": {"work_of_separation_J_per_m2": "The energy to part the interface into two relaxed slabs, with the film still strained.", "shortest_distance_across_A": "The shortest distance between an atom of the substrate and one of the film.", "contact_potential_eV": "The film's work function less the substrate's, on the bare faces that join."}, "search": ["the learned potential PET-MAD, with D3's dispersion, relaxed 30 placings of 3 pairs of endings, and has a work of separation of 1.81 J/m² for this one", "ErAs ends, before relaxing and in one cell of its face, in ErAs, ErAs at 2.9 Å", "TiSi₂ ends, before relaxing and in one cell of its face, in Ti, Si at 0.6 Å, Si at 2.2 Å, Ti at 2.8 Å", "the potential has no spin, and was given Y in place of Er"], "other_endings": ["in the same DFT with TiSi₂ ending in Si, Ti at 0.6 Å, Si₂ at 2.6 Å, which ranks 0.24 J/m² behind: contact potential +0.16 eV and work of separation 1.47 J/m², with a bare work function of 4.24 eV for TiSi₂ and Si–As nearest across (its joined cell's furthest atom, of Si, moved 0.50 Å)", "in the same DFT with TiSi₂ ending in Si₂, Ti at 2.0 Å, Si at 2.6 Å, which ranks 0.42 J/m² behind: contact potential +1.18 eV and work of separation 1.33 J/m², with a bare work function of 5.26 eV for TiSi₂ and Si–As nearest across (its joined cell's furthest atom, of Ti, moved 0.22 Å)"], "bonding": "shortest distance across 2.56 Å (Ti–As, the film's atom first); contacts within 1.17 times their covalent radii and 0.7 Å of both atoms' shortest: Ti–As 13.7 per nm² at 2.56–3.21 Å, Si–As 1.5 per nm² at 2.58 Å, Ti–Er 6.1 per nm² at 3.01–3.02 Å, Si–Er 6.1 per nm² at 3.14–3.15 Å", "structure": {"cell_A": [[8.116, 0.0, 0.0], [0.0, 8.116, 0.0], [0.0, 0.0, 40.32]], "symbols": "Er As Er As Er As Er As Er As Er As Er As Er As Er As Er As Er As Er As Er As Er As Er As Er As Er As Er As Er As Er As Si Si Ti Si Si Ti Si Si Ti Si Si Ti Si Si Ti Si Si Ti Si Si Ti Si Si Ti Si Si Ti Si Si Ti Si Si Ti Si Si Ti Si Si Ti Si Si Ti Si Si Ti Si Si Ti Si Si Ti Si Si Ti Si Si Ti Si Si Ti", "substrate_atoms": 40, "positions_from_the_learned_potential_A": [[8.11, 0.0, 7.61], [2.03, 2.03, 7.46], [2.03, 2.03, 10.41], [8.11, 0.0, 10.44], [0.0, 0.0, 13.33], [2.03, 2.03, 13.33], [2.03, 2.03, 16.2], [8.11, 8.1, 16.23], [0.12, 8.1, 19.05], [2.04, 2.02, 19.0], [8.11, 4.06, 7.61], [2.03, 6.09, 7.46], [2.03, 6.09, 10.41], [8.11, 4.06, 10.44], [0.0, 4.06, 13.33], [2.03, 6.09, 13.33], [2.03, 6.08, 16.26], [8.1, 4.07, 16.23], [8.11, 3.95, 19.05], [2.03, 6.08, 19.4], [4.05, 0.0, 7.61], [6.08, 2.03, 7.46], [6.08, 2.03, 10.41], [4.05, 0.0, 10.44], [4.06, 0.0, 13.33], [6.09, 2.03, 13.33], [6.09, 2.03, 16.26], [4.08, 8.1, 16.23], [4.08, 0.1, 19.05], [6.1, 2.02, 19.37], [4.05, 4.06, 7.61], [6.08, 6.09, 7.46], [6.08, 6.09, 10.41], [4.05, 4.06, 10.44], [4.06, 4.06, 13.33], [6.09, 6.09, 13.33], [6.09, 6.08, 16.2], [4.07, 4.07, 16.23], [3.95, 4.06, 19.05], [6.09, 6.08, 19.79], [6.91, 4.45, 32.86], [4.48, 5.26, 32.84], [6.1, 6.07, 30.85], [5.29, 3.64, 30.39], [5.29, 7.7, 28.77], [4.48, 5.26, 28.19], [6.1, 6.08, 26.27], [5.29, 3.64, 26.21], [6.93, 4.45, 24.28], [4.45, 5.21, 23.73], [6.1, 6.07, 22.33], [3.65, 6.76, 21.67], [3.66, 2.83, 32.86], [1.23, 3.64, 32.84], [2.85, 4.45, 30.85], [2.04, 2.01, 30.39], [2.04, 6.08, 28.77], [1.23, 3.64, 28.19], [2.86, 4.45, 26.25], [2.04, 2.02, 26.21], [3.66, 2.81, 24.26], [1.25, 3.64, 23.63], [2.93, 4.36, 22.02], [0.44, 5.38, 21.68], [0.41, 1.21, 32.86], [6.1, 2.01, 32.84], [7.72, 2.83, 30.85], [6.91, 0.39, 30.39], [6.91, 4.45, 28.77], [6.1, 2.02, 28.19], [7.72, 2.83, 26.24], [6.91, 0.4, 26.21], [0.42, 1.23, 24.26], [6.1, 2.02, 23.59], [7.79, 2.86, 22.0], [5.42, 3.66, 21.65], [5.28, 7.7, 32.86], [2.85, 0.39, 32.84], [4.48, 1.2, 30.85], [3.67, 6.88, 30.39], [3.67, 2.83, 28.77], [2.86, 0.39, 28.19], [4.48, 1.21, 26.24], [3.66, 6.89, 26.22], [5.28, 7.7, 24.28], [2.83, 0.4, 23.63], [4.41, 1.18, 22.0], [2.04, 2.02, 21.56], [2.04, 6.08, 32.86], [7.72, 6.88, 32.84], [1.23, 7.69, 30.85], [0.42, 5.26, 30.39], [0.42, 1.21, 28.77], [7.72, 6.89, 28.19], [1.23, 7.71, 26.25], [0.42, 5.27, 26.22], [2.04, 6.08, 24.25], [7.75, 6.94, 23.73], [1.16, 7.79, 22.02], [6.78, 0.38, 21.66]], "relaxed_positions_A": [[8.11, 0.0, 7.61], [2.03, 2.03, 7.46], [2.03, 2.03, 10.41], [8.11, 0.0, 10.44], [0.0, 0.0, 13.33], [2.03, 2.03, 13.33], [2.03, 2.03, 16.15], [8.1, 8.1, 16.21], [0.16, 8.1, 18.99], [2.04, 2.02, 18.93], [8.11, 4.06, 7.61], [2.03, 6.09, 7.46], [2.03, 6.09, 10.41], [8.11, 4.06, 10.44], [0.0, 4.06, 13.33], [2.03, 6.09, 13.33], [2.03, 6.08, 16.19], [8.11, 4.07, 16.21], [8.11, 3.91, 19.0], [2.04, 6.08, 19.31], [4.05, 0.0, 7.61], [6.08, 2.03, 7.46], [6.08, 2.03, 10.41], [4.05, 0.0, 10.44], [4.06, 0.0, 13.33], [6.09, 2.03, 13.33], [6.09, 2.03, 16.19], [4.07, 8.09, 16.21], [4.08, 0.14, 19.0], [6.1, 2.02, 19.28], [4.05, 4.06, 7.61], [6.08, 6.09, 7.46], [6.08, 6.09, 10.41], [4.05, 4.06, 10.44], [4.06, 4.06, 13.33], [6.09, 6.09, 13.33], [6.09, 6.08, 16.13], [4.08, 4.07, 16.21], [3.92, 4.06, 19.0], [6.09, 6.08, 19.69], [6.9, 4.45, 32.84], [4.47, 5.26, 32.82], [6.1, 6.07, 30.82], [5.29, 3.64, 30.36], [5.29, 7.7, 28.75], [4.48, 5.26, 28.16], [6.1, 6.08, 26.21], [5.29, 3.63, 26.18], [6.92, 4.44, 24.23], [4.43, 5.22, 23.66], [6.1, 6.08, 22.27], [3.62, 6.77, 21.59], [3.66, 2.83, 32.84], [1.23, 3.64, 32.82], [2.85, 4.45, 30.82], [2.04, 2.02, 30.36], [2.04, 6.08, 28.75], [1.23, 3.64, 28.16], [2.85, 4.45, 26.2], [2.04, 2.02, 26.18], [3.67, 2.81, 24.22], [1.26, 3.64, 23.56], [2.92, 4.35, 21.96], [0.46, 5.38, 21.59], [0.41, 1.21, 32.84], [6.1, 2.02, 32.82], [7.72, 2.83, 30.82], [6.91, 0.39, 30.36], [6.91, 4.45, 28.75], [6.1, 2.02, 28.16], [7.72, 2.84, 26.2], [6.91, 0.4, 26.18], [0.41, 1.23, 24.22], [6.1, 2.02, 23.52], [7.8, 2.86, 21.95], [5.4, 3.65, 21.59], [5.28, 7.7, 32.84], [2.85, 0.39, 32.82], [4.48, 1.2, 30.82], [3.66, 6.89, 30.36], [3.66, 2.83, 28.75], [2.85, 0.4, 28.16], [4.48, 1.2, 26.2], [3.66, 6.88, 26.18], [5.27, 7.71, 24.23], [2.83, 0.4, 23.56], [4.4, 1.18, 21.95], [2.04, 2.02, 21.49], [2.03, 6.08, 32.84], [7.72, 6.88, 32.82], [1.23, 7.7, 30.82], [0.42, 5.26, 30.36], [0.42, 1.21, 28.75], [7.72, 6.89, 28.16], [1.23, 7.7, 26.2], [0.42, 5.27, 26.18], [2.04, 6.08, 24.22], [7.77, 6.93, 23.66], [1.16, 7.8, 21.95], [6.79, 0.39, 21.59]], "largest_force_eV_per_A": 0.014}, "notes_on_the_results": {"warnings": ["ErAs has few states at its Fermi level, which its faces, strain or doping can therefore move, and it's calculated without spin–orbit coupling."]}, "run_times": ["structure search with the learned potential PET-MAD and D3 (100 atoms): 184 s on 16 vCPUs (AMD EPYC).", "r²SCAN+rVV10 relaxation of a slab in our DFT code, 7 runs (40 to 100 atoms): 21 to 242 s each on 16 vCPUs (AMD EPYC, Intel Xeon).", "r²SCAN+rVV10 single point of a slab in our DFT code, 3 runs (100 atoms): 285 to 398 s each on 60 vCPUs (Intel Xeon).", "r²SCAN+rVV10 single point of a slab in our DFT code, 4 runs (40 to 60 atoms): 63 to 136 s each on 16 vCPUs (AMD EPYC)."]}